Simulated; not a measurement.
{"formula": "MgAu2In", "space_group": "Pm", "property": "optical response and colour of a metal", "method": {"name": "r²SCAN", "program": "dft", "known_error": "In our tests on 21 metals, its reflectance near 633 nm missed the measured one by 4 percentage points in the median, but by 19 to 28 in copper, TiN and AuAl₂, and in an earlier test by 38 in VN."}, "notes": ["The spectrum is that of independent particles, without local fields or spin–orbit coupling. The free electrons' damping isn't calculated, but taken as 0.1 eV. The transitions between bands are smeared by 0.1 eV, and their lifetimes, which would smooth peaks and dips, are left out.", "A reflectance is a flat surface's at normal incidence, and the colour is that of its mirror reflection in daylight. They and ε are means over polarisations. The film is free-standing and has that mean ε, and the sunlight is AM1.5G. The sphere is far smaller than the wavelength, and a value for a range is a mean over photon energy.", "r²SCAN puts the filled d bands of Au too high, so any transitions from them begin too low, in a true metal by some tenths of an eV.", "The lowest plasmon is taken as the first energy at which ε₁ rises through zero with an ε₂ under 2, or under 5 if that zero is sharp. The strongest peak of energy loss can lie far higher. Over 8 eV ε₁ often grazes zero, so the plasmon can be many eV wide, and another zero could have counted. Its energy hasn't been tested against measurement.", "The remaining notes are on the crystal's structure and ground state.", "The crystal's structure is within 0.1 Å of space group Amm2."], "caution": "The crystal's structure or ground state is in some doubt; see the notes after the results.", "values": {"unscreened_plasma_energy_of_free_electrons_eV": 7.48, "least_unscreened_plasma_energy_over_polarisations_eV": 6.84, "polarisation_of_plasmon_and_onset": "in the direction in which the crystal conducts best", "lowest_plasmon_eV": 10.76, "interband_onset_eV": null, "reflectance_percent": {"450 nm": 73, "550 nm": 74, "633 nm": 72, "650 nm": 72}, "permittivity_at_633_nm": {"ε1": -15, "ε2": 19}, "interband_ε2": {"0.5 eV": 85, "0.75 eV": 55, "1 eV": 33, "1.25 eV": 27, "1.5 eV": 19, "2 eV": 18, "3 eV": 7.2, "5 eV": 3.6}, "plasmonic_quality_−ε1/ε2_at_633_nm": 0.79, "colour_CIELAB": {"L*": 89, "a*": -2, "b*": 0, "C*": 2}, "sunlight_absorbed_by_an_opaque_piece_percent": 22, "daylight_through_a_10_nm_film_percent": 21, "width_of_hyperbolic_range_eV": 0.0, "absorption_of_a_small_sphere_in_water_um2_per_um3": {"400 to 700 nm": 14, "700 to 1350 nm": 2.7}, "mean_interband_ε2_from_800_to_2500_nm": 41}, "structure": {"cell": {"a": 3.369, "b": 4.402, "c": 5.542, "beta": 107.09}, "sites": [["Mg", "1a", 0, 0, 0], ["Au", "1a", 0.2686, 0, 0.5364], ["Au", "1b", 0.4426, 0.5, 0.8758], ["In", "1b", 0.7014, 0.5, 0.3922]], "relaxed_in": "r²SCAN", "starting_structure": "a calculated one from the Alexandria database"}, "ground_state": {"method": "r²SCAN", "program": "dft", "energy_above_hull_meV_per_atom": 36, "magnetic_order": "none"}, "notes_on_the_results": {"notes": ["The free electrons' plasma energy is 7.48 eV (8.5 along b, 7.0 at 47° from c and 6.8 at 30° from a). The plasmon is given for light polarised in the direction in which the crystal conducts best. With the transitions between bands, the lowest plasmon lies at 10.76 eV, where that polarisation's ε₁ rises through zero and ε₂, with the free electrons' part, is 1.5.", "Up to 8 eV, the mean ε₂ of the transitions between bands has a local peak of 85 at 0.5 eV. For light polarised in the direction in which the crystal conducts best, the ε₂ of the transitions between bands is already over 1 at 0.3 eV, the lowest energy that is looked at, so no onset is given. A clear window, in which it stays under 1 just above the plasmon, is looked for only where the plasmon lies under 5 eV.", "At 633 nm, by axis, ε is −19 + 12i along b, −17 + 22i along a and −8.6 + 22i perpendicular to the ab plane. Depending on the polarisation, the reflectance runs from 64 to 80%, a contrast of 16 points.", "The absorption of a small sphere of it in water has no strong, clear peak between 0.5 and 5 eV, but rises to 135 μm² per μm³ by 5 eV. The sphere's plasmon needs ε₁ near −3.5 and a small ε₂.", "The remaining notes are on the crystal's structure and ground state.", "Another structure of this formula, one built by analogy with a form of MgAu₂Ga, in space group P6_3/mmc, lies 6 meV per atom below the crystal."]}, "run_times": {"this_property": ["r²SCAN single point with independent-particle optics (4 atoms, 728 k-points, 364-point k-mesh for the optics, 56 bands, k·p interpolation between the k-points): 1.7 min on 4 vCPUs (Intel Xeon)."]}}